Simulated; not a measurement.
{"formula": "Ti2Bi", "space_group": "I4/mmm", "property": "relaxed structure and formation energy", "method": {"name": "r²SCAN", "program": "dft", "known_error": "On compounds other than oxides and halides in our tests, it missed measured formation enthalpies by 0.06 eV per atom and volumes by 1.6% on average. Its competing phases and elements may have used any of our builds. Put on one zero, their energies agreed within 0.13 meV per atom in nine of ten, but about one magnetic run in fifty ended in another state."}, "notes": ["A learned potential took the relaxation's first steps, and DFT finished it. No distortion of lower symmetry was looked for, except any that an order of spins or orbitals brings, so the crystal may be unstable against one.", "The values with spin–orbit coupling rest on a further run, with no atom moved and the spins started along c. All the others leave it out. In our tests on four compounds of Pb, formation energies lay 0.12 eV per atom below measured enthalpies on average without the coupling, and 0.03 below with it.", "The hull is built from a list of measured and predicted phases of these elements, in the same method. Most of those were relaxed by a learned potential and then loosely by DFT, which in a few left the potential's cell as it was.", "In our tests the cohesive energies of 22 transition metals missed by 0.4 eV per atom on average, and a compound carries its elements' errors in proportion.", "Without spin–orbit coupling, which lowers free atoms of Tl, Pb, Bi and Po, the cohesive energy is too high.", "The states at the Fermi level are averaged over about 0.1 eV.", "A crystal with this formula and space group has been made, but this one began from another, predicted structure, and needn't have the same arrangement of atoms.", "The formation energy is relative to ω-Ti (lower in r²SCAN than its usual form) and rhombohedral Bi."], "caution": "Some of these results are doubtful; see the notes after them.", "values": {"formation_energy_eV_per_atom": -0.188, "energy_above_hull_meV_per_atom": 61, "cohesive_energy_eV_per_atom": 4.07, "band_gap_eV": 0.0, "states_at_fermi_level_per_eV_per_atom": 0.6, "unenhanced_sommerfeld_coefficient_mJ_per_K2_per_mol_of_atoms": 1.41, "density_g_per_cm3": 8.71, "volume_Å3_per_atom": 19.37, "magnetic_order": "ferromagnetic", "kind_of_order_is_decided_in_this_method": true, "net_moment_μB_per_formula_unit": 0.91, "formation_energy_with_spin_orbit_eV_per_atom": -0.152, "band_gap_with_spin_orbit_eV": 0.0, "states_at_fermi_level_with_spin_orbit_per_eV_per_atom": 0.58, "dimensions_of_bonding": 3, "is_polar": false, "nearest_neighbours_Å": {"Ti–Ti": 2.93, "Ti–Bi": 2.96}, "neighbours": {"Ti": "5 Ti (4 at 2.93 and 1 at 3.05 Å) and 5 Bi (4 at 2.96 and 1 at 2.98 Å)", "Bi": "10 Ti (8 at 2.96 and 2 at 2.98 Å)"}, "shortest_distances_of_other_pairs_Å": {"Bi–Bi": 3.59}, "lowest_mixture_of_other_formulas": [{"formula": "Ti3Bi", "space_group": "C2/m", "share_of_atoms": 0.571, "formation_energy_eV_per_atom": -0.189, "structure_is_from": "our own calculations"}, {"formula": "Ti5Bi4", "space_group": "I4/m", "share_of_atoms": 0.429, "formation_energy_eV_per_atom": -0.259, "structure_is_from": "Alexandria"}], "energy_above_that_mixture_meV_per_atom": 31}, "structure": {"cell": {"a": 3.591, "c": 9.011}, "sites": [["Ti", "4e", 0, 0, 0.3307], ["Bi", "2a", 0, 0, 0]], "relaxed_in": "r²SCAN", "before_relaxation": {"source": "a calculated one from the Open Quantum Materials Database", "space_group": "I4/mmm", "cell": {"a": 3.57, "c": 9.056}, "sites": [["Ti", "4e", 0, 0, 0.3279], ["Bi", "2a", 0, 0, 0]]}}, "notes_on_the_results": {"notes": ["The crystal lies 61 meV per atom above another structure of this formula, one from the Materials Project in space group I4/mmm too but with its atoms arranged differently. That structure has a formation energy of −0.248 eV per atom and 21.6 Å³ per atom, and is listed with 6 atoms in its primitive cell. On its own mesh of k-points, that structure's gap is zero in r²SCAN (a full calculation may find another magnetic order, and a gap that differs by about 1 eV).", "DFT often gives a metal weak moments that the real one lacks, so this one's may not be real."]}, "run_times": {"relaxation_and_ground_state": ["The learned potential PET-MAD, first guess at the structure, which DFT may not use (3 atoms): 11 s on 4 vCPUs (AMD EPYC).", "r²SCAN single point, 8 runs: from 5 s (3 atoms, 147 k-points, spin-polarised) to 14 s (6 atoms, 432 k-points, spin-polarised, light settings) on 4 vCPUs (AMD EPYC), summing to 73 s.", "r²SCAN single point, 4 runs (spin-polarised): from 9 s (6 atoms, 512 k-points, light settings) to 15 s (6 atoms, 2,000 k-points) on 16 vCPUs (AMD EPYC), summing to 43 s.", "r²SCAN relaxation (3 atoms, 864 k-points, spin-polarised, 6 steps): 17 s on 4 vCPUs (AMD EPYC).", "r²SCAN relaxation, 2 runs (spin-polarised): 7 s (6 atoms, 324 k-points, 5 steps) and 15 s (3 atoms, 4,000 k-points, 4 steps) on 16 vCPUs (AMD EPYC).", "r²SCAN single point (3 atoms, 864 k-points, spin-polarised, light settings): 43 s on 4 vCPUs (AMD EPYC).", "r²SCAN single point with band energies (3 atoms, 4,000 k-points, bands at 336 k-points, spin-polarised): 11 s on 16 vCPUs (AMD EPYC).", "r²SCAN single point with density of states (3 atoms, 3,087 k-points, spin-polarised): 26 s on 4 vCPUs (AMD EPYC).", "r²SCAN+SOC single point with density of states (3 atoms, 3,087 k-points): 19 s on 16 vCPUs (AMD EPYC).", "Together these used 37 vCPU-minutes."]}}